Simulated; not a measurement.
{"formula": "HfZrMnRh", "space_group": "P4mm", "property": "surface energy and work function", "of": {"face": "(1 0 0)", "terminations": ["HfZr, with MnRh at 1.60 Å beneath it as cut", "MnRh, with HfZr at 1.60 Å beneath it as cut"]}, "method": {"name": "r²SCAN on a slab", "program": "dft", "known_error": "In our r²SCAN tests, work functions were 0.2 eV too low on average and up to 0.7 (37 faces of 16 crystals), and five elements' mean surface energies within 21% of measurement; compounds' are untested."}, "notes": ["The slab has no spin, so any moment that Mn would take up at the face is left out.", "The surface stress is rough: in our test on one face of a metal, it went from 0.8 to 1.9 N/m with the mesh and the thickness.", "The cut breaks 9.7 Hf–Mn (2.73 Å), 9.7 Hf–Rh (2.81 Å), 9.7 Zr–Mn (2.74 Å), 9.7 Zr–Rh (2.84 Å), 4.9 Hf–Hf (3.21 Å), 4.9 Mn–Mn (3.21 Å), 4.9 Rh–Rh (3.21 Å) and 4.9 Zr–Zr (3.21 Å) bonds per nm², for the two new faces together.", "The slab's two sides differ, so its energy and stress are their means, and any pair of numbers is in the order of the terminations.", "The slab is bare and stoichiometric. A learned potential (PET-OMat) chose its cut and starting positions, from which r²SCAN relaxed it, with its middle held. A reconstruction may have been missed, and no other thickness was tried.", "The values leave out spin–orbit coupling."], "structure": {"cell": {"a": 3.206, "c": 6.424}, "sites": [["Hf", "1a", 0, 0, 0], ["Zr", "1a", 0, 0, 0.477], ["Mn", "1b", 0.5, 0.5, 0.2372], ["Rh", "1b", 0.5, 0.5, 0.7426]], "relaxed_in": "r²SCAN", "starting_structure": "a calculated one from the Alexandria database", "slab": {"atoms": 20, "thickness_A": 16.0, "surface_cell": {"a": 3.21, "b": 6.42, "gamma": 90.0}}}, "values": {"mean_surface_energy_J_per_m2": 2.91, "work_function_eV": [4.14, 4.12], "mean_tensile_surface_stress_averaged_over_directions_N_per_m": 1.3, "outer_atoms_move_out_from_slab_middle_A": [{"Hf": -0.11, "Zr": -0.04}, {"Mn": -0.28, "Rh": -0.26}]}, "ground_state": {"method": "r²SCAN", "program": "dft", "energy_above_hull_meV_per_atom": 50, "magnetic_order": "none"}, "notes_on_the_results": {"notes": ["Another cut of this face gives 2.8 J/m²."]}, "run_times": {"this_property": ["The learned potential PET-OMat, first guess at the structure, which DFT may not use (4 atoms): 9 s on 4 vCPUs (AMD EPYC).", "The learned potential PET-OMat, screening and relaxations of candidate slabs, 3 runs (at most 112 atoms): from 29 s (1 face) to 1.9 min (14 faces) on 16 vCPUs (Intel Xeon), summing to 3.2 min.", "r²SCAN relaxation in a fixed cell (8 atoms, 144 k-points, cell with vacuum, 4 steps): 33 s on 4 vCPUs (Intel Xeon).", "r²SCAN relaxation in a fixed cell, 4 runs (cell with vacuum, 6 steps): from 41 s (20 atoms, 72 k-points) to 2.5 min (40 atoms, 36 k-points) on 16 vCPUs, summing to 6.2 min.", "r²SCAN single point, 5 runs: from 27 s (4 atoms, 3,179 k-points) to 91 s (8 atoms, 1,785 k-points) on 4 vCPUs (Intel Xeon), summing to 4.5 min.", "r²SCAN single point, 4 runs (cell with vacuum): from 29 s (20 atoms, 136 k-points) to 2.6 min (40 atoms, 85 k-points) on 16 vCPUs, summing to 6.4 min.", "Together these used 4.6 vCPU-hours.", "These runs were for 5 cuts of its faces together."]}}